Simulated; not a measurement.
{"material": "HfO2 with Y on 6.25% of the cation sites and Nb on 6.25% of the cation sites, as a (001) film at 0% biaxial strain", "series": ["Fluorite oxides with 2 Y on cation sites and 2 Nb on cation sites, in a cell of 32 formula units, as a (001) film at 0% strain: the host changes", "HfO2 with 2 X on cation sites and 2 Nb on cation sites, in a cell of 32 formula units, as a (001) film at 0% strain: the element X changes", "HfO2 with 2 Y on cation sites and 2 Nb on cation sites, in a cell of 32 formula units, as a (001) film: the strain changes"], "method": "Plane-wave PAW DFT in our DFT code, with static nuclei, in a neutral periodic cell of 32 formula units, Hf28Y2Nb2O64. Structures were searched with the learned potential PET-MAD, which also proposed the steps, and relaxed on r²SCAN+rVV10's forces at the k-point (¼, ¼, ¼). Values in r²SCAN, PBEsol and LDA are each relaxed again in that functional, on its own lattice, and HSE06's are single points on the r²SCAN+rVV10 structures. Energies, gaps and charges are taken on four k-points that include Γ, after a search for lower electronic states, which also tries spin in the main method, and in the others if the gap is narrow. A gap is between the last filled and the first empty level there, a defect's included. The smooth cutoff is centred at 570 eV, or 510 eV in HSE06. The film is a bulk cell with no surfaces, whose plane is held at this strain from the same composition's stress-free polar phase (positive is tensile). It can stretch and shear out of that plane. The polar phase's long axis is a, its polar and spacer layers alternate along b, and its polar axis is c. Space groups are those of the pure oxides. Each phase was tested for a plateau by relaxing its atoms further, towards 0.001 eV/Å, and then its cell if they moved, and any fall of over 0.5 meV per formula unit was kept. The cations are in one fixed quasi-random arrangement. Coordinations are Hoppe's effective ones, with their weighted bond lengths. The search for the tetragonal phase leans against forms in which Hf and Zr lose their eighth bond, and of two searches for a sevenfold phase, one that keeps it whole is preferred to one that half collapses. Each rival phase is clamped to the same plane, in the lowest of the orientations that fit it best. The polar phase has the film's named orientation, and is listed again in its own lowest one, which is the fair match for its rivals. Lattices are in the first one's axes. The orientations that are tried follow the pure phase's shape and symmetry, so with dopants or vacancies an untried one can lie lower. The other methods keep the main one's orientations, which needn't be their lowest, as the functionals differ in how far they favour a denser one. A phase that wasn't found may last in an orientation that fits less well. Two cells' levels are lined up by the mean electrostatic potential at their O atoms. There is no vibrational, surface or interface energy.", "known_errors": ["The checks against measurements give mean differences, for r²SCAN+rVV10 unless another method is named. Our marks were set beforehand. A value's is in brackets, and changes between compositions or stresses have to be within 50% of their size, with 80% going the right way.", "The polar phase's lattice constants, against measured ones of HfO2 with Ce, Y or Zr and of ZrO2: 0.6% off on 16 values (mark 1%). This met our marks.", "The HSE06 gap, against a film of Hf0.5Zr0.5O2: 6% too high on 1 value (mark 10%). This met our marks.", "The tetragonal phase's energy over the monoclinic's at 0 K, against the heats of that change in hot HfO2 and ZrO2: 28% too high on 2 values (mark 30%); the change is 98% off. This missed our marks.", "Whether the dopants with which one lab found a high remanent polarisation (Y, La, Sr, Ba, Nd, Sm and Er) favour polar over monoclinic HfO2, at 6.25%, more than those with a low one (Al, Ga, In, Mg, Co and Ni): 42 of 42 pairs go the right way. This met our marks. The order within either group wasn't tested.", "Which way HfO2's phases move with more Y, Sr, Ba, Mg or Ce, against experiment: 5 of 6 go the right way. This met our marks. The wrong one is Mg's.", "Other dopants weren't checked, nor the effects of vacancies or strain.", "VASP's r²SCAN+rVV10 differs by 6% on 23 energies (of 36 meV per formula unit on average).", "In undoped crystals, on 33 energies (of 47 meV per formula unit on average), the differences from the RPA are 6% for r²SCAN+rVV10, 33% for r²SCAN, 13% for PBEsol, 35% for LDA and 50% for HSE06.", "A doped cell's stress-free phases are searched twice, the second time harder. So a lower form may remain.", "Another quasi-random arrangement of the dopants changed 84 energies between phases by 24% on average, and 28 meV per formula unit at most."], "energy_over_the_polar_phase_meV_per_formula_unit": {"monoclinic (P2₁/c)": {"r²SCAN+rVV10": -31.0, "r²SCAN": -44.9, "PBEsol": -47.0, "LDA": -37.1, "HSE06": -50.3, "methods_agree_on_the_sign": "yes"}, "antipolar orthorhombic (Pbca)": {"r²SCAN+rVV10": -16.5, "r²SCAN": -11.9, "PBEsol": -13.7, "LDA": -16.2, "HSE06": -8.6, "methods_agree_on_the_sign": "yes"}, "tetragonal (P4₂/nmc)": {"r²SCAN+rVV10": 55.6, "r²SCAN": 52.5, "PBEsol": 52.2, "LDA": 52.9, "HSE06": 48.2, "methods_agree_on_the_sign": "yes"}, "non-polar orthorhombic (Pbcn)": {"r²SCAN+rVV10": 79.3, "r²SCAN": 37.3, "PBEsol": 74.9, "HSE06": 5.3, "methods_agree_on_the_sign": "yes among these, but there is no value in LDA"}, "best-oriented polar": {"r²SCAN+rVV10": 0.0, "r²SCAN": 0.0, "PBEsol": 0.0, "LDA": 0.0, "HSE06": 0.0, "methods_agree_on_the_sign": "too close to tell"}}, "lowest_of_these": {"r²SCAN+rVV10": "monoclinic", "r²SCAN": "monoclinic", "PBEsol": "monoclinic", "LDA": "monoclinic", "HSE06": "monoclinic"}, "changes": {"from": "HfO2 with Y on 6.25% of the cation sites and Nb on 6.25% of the cation sites, stress-free", "the monoclinic (P2₁/c) phase's energy over that of the polar phase in the film's named orientation, in meV per formula unit": {"r²SCAN+rVV10": 4.9, "r²SCAN": 7.9, "PBEsol": 5.9, "LDA": 4.5, "HSE06": 10.7, "methods_agree_on_the_sign": "yes"}, "the antipolar orthorhombic (Pbca) phase's energy over that of the polar phase in the film's named orientation, in meV per formula unit": {"r²SCAN+rVV10": 1.5, "r²SCAN": 2.0, "PBEsol": 1.2, "LDA": 0.9, "HSE06": 2.6, "methods_agree_on_the_sign": "too close to tell"}, "the tetragonal (P4₂/nmc) phase's energy over that of the polar phase in the film's named orientation, in meV per formula unit": {"r²SCAN+rVV10": 4.1, "r²SCAN": 2.1, "PBEsol": 3.8, "LDA": 9.6, "HSE06": 3.2, "methods_agree_on_the_sign": "yes"}, "the non-polar orthorhombic (Pbcn) phase's energy over that of the polar phase in the film's named orientation, in meV per formula unit": {"r²SCAN+rVV10": 16.2, "r²SCAN": 18.5, "PBEsol": 15.1, "HSE06": 12.0, "methods_agree_on_the_sign": "yes among these, but there is no value in LDA"}, "the polar phase's gap, in eV": {"r²SCAN+rVV10": 0.0, "r²SCAN": 0.0, "PBEsol": 0.01, "LDA": 0.0, "HSE06": 0.0, "methods_agree_on_the_sign": "too close to tell"}, "the polar phase's last filled and first empty levels, in eV": {"HSE06": [0.0, 0.0]}}, "phases": {"polar orthorhombic (Pca2₁)": {"search": "PET-MAD relaxed 17 starts, of which 17 kept this phase, and r²SCAN+rVV10 refined 1.", "r²SCAN+rVV10": {"a_b_c_A": [5.24, 5.03, 5.056], "angles_deg": [89.7, 89.9, 90.0], "volume_per_cation_site_A3": 33.32, "by_element": {"Y": {"coordination": 6.8, "bond_A": 2.257, "bader_charge_e": 2.25}, "Hf": {"coordination": 6.8, "bond_A": 2.132, "bader_charge_e": 2.73}, "Nb": {"coordination": 6.5, "bond_A": 2.045, "bader_charge_e": 2.88}, "O": {"coordination": 3.4, "bond_A": 2.128, "bader_charge_e": -1.35}}, "mean_anion_shifts_from_fluorite_A": {"tetragonal_along_a": 0.351, "polar_along_c": 0.285, "antipolar_along_c": 0.282}, "mean_stress_in_the_plane_GPa": 0.0, "rms_shift_from_the_pure_phase_A": 0.07}, "r²SCAN": {"a_b_c_A": [5.257, 5.043, 5.072], "angles_deg": [89.7, 89.9, 90.0]}, "PBEsol": {"a_b_c_A": [5.236, 5.029, 5.054], "angles_deg": [89.7, 89.9, 90.0]}, "LDA": {"a_b_c_A": [5.189, 4.989, 5.009], "angles_deg": [89.7, 89.9, 90.0]}, "gap_eV": {"r²SCAN+rVV10": 3.55, "r²SCAN": 3.55, "PBEsol": 3.14, "LDA": 3.16, "HSE06": 4.66}}, "monoclinic (P2₁/c)": {"search": "PET-MAD relaxed 20 starts, of which 20 kept this phase, and r²SCAN+rVV10 refined 4.", "r²SCAN+rVV10": {"a_b_c_A": [5.24, 5.03, 5.249], "angles_deg": [98.6, 90.0, 90.0], "volume_per_cation_site_A3": 34.2, "by_element": {"Y": {"coordination": 6.7, "bond_A": 2.244, "bader_charge_e": 2.23}, "Hf": {"coordination": 6.7, "bond_A": 2.126, "bader_charge_e": 2.72}, "Nb": {"coordination": 6.5, "bond_A": 2.042, "bader_charge_e": 2.88}, "O": {"coordination": 3.4, "bond_A": 2.125, "bader_charge_e": -1.35}}, "mean_stress_in_the_plane_GPa": -0.7}, "r²SCAN": {"a_b_c_A": [5.257, 5.043, 5.285], "angles_deg": [98.8, 90.0, 90.0]}, "PBEsol": {"a_b_c_A": [5.236, 5.029, 5.268], "angles_deg": [99.0, 90.0, 90.0]}, "LDA": {"a_b_c_A": [5.189, 4.989, 5.21], "angles_deg": [98.9, 90.0, 90.0]}, "gap_eV": {"r²SCAN+rVV10": 3.57, "r²SCAN": 3.52, "PBEsol": 3.11, "LDA": 3.16, "HSE06": 4.66}, "last_filled_and_first_empty_levels'_shifts_from_the_polar_phase_eV": {"HSE06": [-0.05, -0.06]}}, "antipolar orthorhombic (Pbca)": {"search": "PET-MAD relaxed 18 starts, of which 18 kept this phase, and r²SCAN+rVV10 refined 2.", "r²SCAN+rVV10": {"a_b_c_A": [5.24, 5.03, 5.008], "volume_per_cation_site_A3": 33.0, "by_element": {"Y": {"coordination": 6.8, "bond_A": 2.258, "bader_charge_e": 2.25}, "Hf": {"coordination": 6.8, "bond_A": 2.133, "bader_charge_e": 2.73}, "Nb": {"coordination": 6.7, "bond_A": 2.052, "bader_charge_e": 2.89}, "O": {"coordination": 3.4, "bond_A": 2.13, "bader_charge_e": -1.35}}, "mean_stress_in_the_plane_GPa": -0.6}, "r²SCAN": {"a_b_c_A": [5.257, 5.043, 5.02]}, "PBEsol": {"a_b_c_A": [5.236, 5.029, 5.006]}, "LDA": {"a_b_c_A": [5.189, 4.989, 4.966]}, "gap_eV": {"r²SCAN+rVV10": 3.61, "r²SCAN": 3.59, "PBEsol": 3.19, "LDA": 3.23, "HSE06": 4.72}, "last_filled_and_first_empty_levels'_shifts_from_the_polar_phase_eV": {"HSE06": [-0.12, -0.07]}}, "tetragonal (P4₂/nmc)": {"search": "PET-MAD relaxed 17 starts, of which 17 kept this phase, and r²SCAN+rVV10 refined 1.", "r²SCAN+rVV10": {"a_b_c_A": [5.24, 5.03, 5.069], "angles_deg": [90.0, 91.7, 90.0], "volume_per_cation_site_A3": 33.39, "by_element": {"Y": {"coordination": 7.6, "bond_A": 2.3, "bader_charge_e": 2.26}, "Hf": {"coordination": 6.5, "bond_A": 2.128, "bader_charge_e": 2.74}, "Nb": {"coordination": 4.3, "bond_A": 1.913, "bader_charge_e": 2.84}, "O": {"coordination": 3.1, "bond_A": 2.12, "bader_charge_e": -1.36}}, "mean_stress_in_the_plane_GPa": -0.9, "rms_shift_from_the_pure_phase_A": 0.19, "share_of_Hf_and_Zr_with_eight_bonds_of_those_that_vacancies_allow": 0.71}, "r²SCAN": {"a_b_c_A": [5.257, 5.043, 5.086], "angles_deg": [89.9, 92.7, 90.0]}, "PBEsol": {"a_b_c_A": [5.236, 5.029, 5.066], "angles_deg": [90.1, 92.0, 90.0]}, "LDA": {"a_b_c_A": [5.189, 4.989, 5.018], "angles_deg": [90.0, 91.4, 90.0]}, "gap_eV": {"r²SCAN+rVV10": 3.79, "r²SCAN": 3.82, "PBEsol": 3.37, "LDA": 3.32, "HSE06": 4.91}, "last_filled_and_first_empty_levels'_shifts_from_the_polar_phase_eV": {"HSE06": [-0.12, 0.12]}}, "non-polar orthorhombic (Pbcn)": {"search": "PET-MAD relaxed 17 starts, of which 17 kept this phase, and r²SCAN+rVV10 refined 1.", "r²SCAN+rVV10": {"a_b_c_A": [5.24, 5.03, 5.621], "angles_deg": [90.1, 89.9, 90.0], "volume_per_cation_site_A3": 37.04, "by_element": {"Y": {"coordination": 5.9, "bond_A": 2.236, "bader_charge_e": 2.27}, "Hf": {"coordination": 5.8, "bond_A": 2.09, "bader_charge_e": 2.74}, "Nb": {"coordination": 5.5, "bond_A": 1.99, "bader_charge_e": 2.9}, "O": {"coordination": 2.9, "bond_A": 2.087, "bader_charge_e": -1.36}}, "mean_stress_in_the_plane_GPa": 4.8}, "r²SCAN": {"a_b_c_A": [5.257, 5.043, 5.647]}, "PBEsol": {"a_b_c_A": [5.236, 5.029, 5.626], "angles_deg": [90.1, 89.9, 90.0]}, "gap_eV": {"r²SCAN+rVV10": 3.96, "r²SCAN": 3.9, "PBEsol": 3.54, "HSE06": 5.08}, "last_filled_and_first_empty_levels'_shifts_from_the_polar_phase_eV": {"HSE06": [-0.33, 0.09]}}, "best-oriented polar": {"search": "PET-MAD relaxed 18 starts, of which 18 kept this phase, and r²SCAN+rVV10 refined 2.", "r²SCAN+rVV10": {"a_b_c_A": [5.24, 5.03, 5.056], "angles_deg": [89.7, 89.9, 90.0], "volume_per_cation_site_A3": 33.32, "by_element": {"Y": {"coordination": 6.8, "bond_A": 2.257, "bader_charge_e": 2.25}, "Hf": {"coordination": 6.8, "bond_A": 2.132, "bader_charge_e": 2.73}, "Nb": {"coordination": 6.5, "bond_A": 2.045, "bader_charge_e": 2.88}, "O": {"coordination": 3.4, "bond_A": 2.128, "bader_charge_e": -1.35}}, "mean_stress_in_the_plane_GPa": 0.0}, "r²SCAN": {"a_b_c_A": [5.257, 5.043, 5.072], "angles_deg": [89.7, 89.9, 90.0]}, "PBEsol": {"a_b_c_A": [5.236, 5.029, 5.054], "angles_deg": [89.7, 89.9, 90.0]}, "LDA": {"a_b_c_A": [5.189, 4.989, 5.009], "angles_deg": [89.7, 89.9, 90.0]}, "gap_eV": {"r²SCAN+rVV10": 3.55, "r²SCAN": 3.55, "PBEsol": 3.14, "LDA": 3.16, "HSE06": 4.66}, "last_filled_and_first_empty_levels'_shifts_from_the_polar_phase_eV": {"HSE06": [0.0, 0.0]}}}, "r²SCAN+rVV10_structure_of_the_polar_phase": {"cell_A": [[10.48, 0.0, 0.0], [0.0, 10.061, 0.0], [0.019, 0.047, 10.113]], "fractional_positions": {"Y": "0.0127 0.0070 0.0016; 0.5133 0.5041 0.5007", "Hf": "0.0170 0.0087 0.5004; 0.9839 0.2423 0.2515; 0.9852 0.2413 0.7496; 0.0150 0.5090 0.0002; 0.0160 0.5087 0.4999; 0.9829 0.7418 0.2529; 0.9815 0.7406 0.7493; 0.2340 0.0092 0.2489; 0.2335 0.0098 0.7502; 0.2641 0.2397 0.9964; 0.2672 0.2387 0.4974; 0.2334 0.5087 0.7521; 0.2687 0.7426 0.9982; 0.2646 0.7433 0.5015; 0.5168 0.0093 0.0009; 0.5152 0.0082 0.4973; 0.4859 0.2405 0.2507; 0.4836 0.2396 0.7509; 0.5162 0.5078 0.9997; 0.4852 0.7416 0.2498; 0.7350 0.0105 0.2501; 0.7365 0.0097 0.7524; 0.7668 0.2440 0.0020; 0.7680 0.2410 0.5014; 0.7339 0.5108 0.2500; 0.7334 0.5078 0.7500; 0.7672 0.7415 0.9988; 0.7651 0.7412 0.4992", "Nb": "0.2337 0.5093 0.2481; 0.4845 0.7417 0.7478", "O": "0.1361 0.1529 0.1300; 0.1188 0.1448 0.3757; 0.1326 0.1443 0.6237; 0.1254 0.1529 0.8702; 0.0688 0.4176 0.1878; 0.1879 0.4134 0.4231; 0.0687 0.4104 0.6795; 0.1850 0.4135 0.9330; 0.1403 0.6415 0.1285; 0.1160 0.6442 0.3750; 0.1343 0.6433 0.6250; 0.1160 0.6445 0.8763; 0.0724 0.9065 0.1933; 0.1865 0.9118 0.4349; 0.0684 0.9085 0.6803; 0.1918 0.9071 0.9254; 0.3827 0.1126 0.1243; 0.3683 0.0965 0.3741; 0.3829 0.1046 0.6243; 0.3689 0.1029 0.8752; 0.3124 0.3523 0.1837; 0.4309 0.3251 0.4254; 0.3193 0.3443 0.6750; 0.4319 0.3395 0.9316; 0.3821 0.6025 0.1272; 0.3551 0.6086 0.3690; 0.3833 0.6164 0.6339; 0.3690 0.6070 0.8751; 0.3223 0.8442 0.1732; 0.4356 0.8354 0.4321; 0.3217 0.8401 0.6843; 0.4407 0.8359 0.9238; 0.6327 0.1452 0.1246; 0.6173 0.1436 0.3739; 0.6332 0.1391 0.6252; 0.6150 0.1454 0.8762; 0.5654 0.4103 0.1809; 0.6913 0.4052 0.4242; 0.5716 0.4058 0.6929; 0.6851 0.4147 0.9354; 0.6314 0.6447 0.1221; 0.6230 0.6518 0.3708; 0.6318 0.6524 0.6315; 0.6126 0.6483 0.8721; 0.5672 0.9114 0.1818; 0.6841 0.9128 0.4341; 0.5619 0.9027 0.6859; 0.6851 0.9133 0.9332; 0.8769 0.1129 0.1317; 0.8684 0.1055 0.3772; 0.8854 0.1040 0.6263; 0.8610 0.1138 0.8714; 0.8215 0.3468 0.1786; 0.9392 0.3371 0.4337; 0.8186 0.3405 0.6796; 0.9377 0.3392 0.9325; 0.8853 0.6092 0.1245; 0.8682 0.6037 0.3753; 0.8818 0.6049 0.6237; 0.8655 0.5990 0.8750; 0.8186 0.8429 0.1778; 0.9333 0.8388 0.4318; 0.8151 0.8413 0.6795; 0.9292 0.8294 0.9230"}}, "notes_on_the_results": {"doubts": ["In LDA, the Pbcn phase relaxed to a structure nearer to the monoclinic phase. It ended 0.10 Å rms from the pure monoclinic phase, with 0 atoms over 0.7 Å from its sites, and 14% of the way to the tetragonal phase."]}, "run_times": ["one phase's search with PET-MAD, and its r²SCAN+rVV10 relaxations in our DFT code, 10 runs (96 atoms): 120 to 267 s each on 8 vCPUs (AMD EPYC).", "tighter r²SCAN+rVV10 relaxations of the phases in our DFT code, 7 runs (96 atoms): 67 to 91 s each on 8 vCPUs (AMD EPYC 9755, Intel Xeon, Intel Xeon 6975P-C).", "one phase's r²SCAN+rVV10 relaxations in our DFT code as a clamped film, with starts and steps from PET-MAD, 6 runs (96 atoms): 178 to 361 s each on 8 vCPUs (AMD EPYC, AMD EPYC 9755, Intel Xeon).", "r²SCAN+rVV10 single points in our DFT code, with a search for lower electronic states and Bader charges (96 atoms): 2,767 s on 8 vCPUs (AMD EPYC 9755).", "the phases, bands and saddle relaxed again in r²SCAN, in our DFT code, with steps from PET-MAD (96 atoms): 2,032 s on 8 vCPUs (AMD EPYC 9755).", "tighter r²SCAN relaxations of the phases in our DFT code (96 atoms): 444 s on 8 vCPUs (AMD EPYC 9755).", "r²SCAN single points in our DFT code, with a search for lower electronic states (96 atoms): 1,215 s on 8 vCPUs (AMD EPYC 9755).", "the phases, bands and saddle relaxed again in PBEsol, in our DFT code, with steps from PET-MAD (96 atoms): 2,611 s on 8 vCPUs (Intel Xeon Platinum 8488C).", "tighter PBEsol relaxations of the phases in our DFT code (96 atoms): 314 s on 8 vCPUs (AMD EPYC 9755).", "PBEsol single points in our DFT code, with a search for lower electronic states (96 atoms): 279 s on 8 vCPUs (AMD EPYC 9755).", "the phases, bands and saddle relaxed again in LDA, in our DFT code, with steps from PET-MAD (96 atoms): 1,676 s on 8 vCPUs (AMD EPYC 9755).", "tighter LDA relaxations of the phases in our DFT code (96 atoms): 254 s on 8 vCPUs (AMD EPYC 9755).", "LDA single points in our DFT code, with a search for lower electronic states (96 atoms): 205 s on 8 vCPUs (AMD EPYC 9755).", "HSE06 single points in our DFT code, with a search for lower electronic states (96 atoms): 89 s on one H100."]}